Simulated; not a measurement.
{"formula": "La2I5Cl", "space_group": "Pm", "property": "band gap", "method": {"name": "HSE06, without phonons or spin–orbit coupling, but for the values that name the coupling", "program": "dft", "known_error": "In our tests on 150 semiconductors to which it gave 1 to 4 eV, HSE06 missed the measured gap by 0.3 eV on average, and was up to about 1 eV too narrow in ionic ones."}, "notes": ["The change that spin–orbit coupling makes to the gap is from HSE06 made self-consistent with it.", "In our tests on 16 gaps under 4 eV, HSE06 with the coupling was 0.2 eV narrower than measured on average, and it can be 1 eV narrower in an ionic crystal."], "structure": {"cell": {"a": 8.584, "b": 4.521, "c": 8.978, "beta": 120.13}, "sites": [["La", "1a", 0, 0, 0], ["La", "1b", 0.3476, 0.5, 0.6819], ["I", "1a", 0.0449, 0, 0.6402], ["I", "1a", 0.4236, 0, 0.4653], ["I", "1a", 0.5937, 0, 0.9667], ["I", "1b", 0.3003, 0.5, 0.0555], ["I", "1b", 0.9902, 0.5, 0.2676], ["Cl", "1b", 0.7948, 0.5, 0.79]], "relaxed_in": "r²SCAN+rVV10", "starting_structure": "a calculated one from the Open Quantum Materials Database"}, "values": {"band_gap_eV": 3.28, "gap_type": "direct", "valence_top_at": "Γ", "conduction_bottom_at": "Γ", "least_direct_gap_eV": 3.28, "band_gap_with_spin_orbit_eV": 2.98, "least_direct_gap_with_spin_orbit_eV": 2.98}, "ground_state": {"method": "r²SCAN+rVV10", "program": "dft", "energy_above_hull_meV_per_atom": 33, "band_gap_eV": 2.64, "band_gap_with_spin_orbit_eV": 2.38, "magnetic_order": "none"}, "run_times": {"this_property": ["HSE06 single point with band energies, 2 runs (8 atoms): 16 s (12 k-points, bands at 1 k-point) and 56 s (45 k-points, bands at 8 k-points) on 16 vCPUs (Intel Xeon).", "HSE06+SOC single point with band energies (8 atoms, 12 k-points, bands at 1 k-point): 78 s on 16 vCPUs (Intel Xeon).", "Together these used 40 vCPU-minutes."]}}